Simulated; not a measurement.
{"formula": "LiInSe2", "space_group": "Pna2_1", "property": "point defect", "of": {"defect": "Se vacancy", "site": ["Se", "4a", 0.0811, 0.6307, 0.3823]}, "method": {"name": "HSE06 supercell at one k-point, with the atoms held where r²SCAN+rVV10 left them after a search in PBEsol, and corrected for its size", "program": "VASP 6.6.1, with our DFT code for the band gap and the permittivities, and pydefect 0.10.1 for the correction", "known_error": "Seven anion vacancies' levels were 0.5 eV from measured ones on average."}, "notes": ["Charges from +2 to −2 were calculated, in a supercell of 48 atoms whose images lie 9.9 Å apart. There, at one mean-value k-point, away from Γ, VASP relaxed 15 defect structures with PBEsol, and then, with r²SCAN+rVV10, the best at each charge that the defect held. A relaxation stops, often at its first step in the second functional, once it is predicted to gain under 4 meV more in the first or 8 meV in the second, and that gain is counted. One that runs out of steps may have up to 50 meV left. The size correction (after Kumagai and Oba) uses a static permittivity of 7.5 to 8.4 by axis. Of two sites it is on the one that is lowest at a charge of +2, by 0.09 eV in PBEsol. Its other charges were started only there, and on another site its levels may differ.", "Only the nearest neighbours are listed, so longer bonds may be left out.", "The remaining notes are on the crystal's structure and ground state.", "The gap in r²SCAN+rVV10 is typically 20 to 30% too narrow, by our tests."], "caution": "Some of these results are doubtful; see the notes after them.", "values": {"host_band_gap_eV": 2.66, "stable_charges": [2, 0], "transition_levels": [{"charges": "+2/0", "above_valence_band_eV": 1.08, "below_conduction_band_eV": 1.57}]}, "structure": {"cell": {"a": 7.22, "b": 8.419, "c": 6.824}, "sites": [["Li", "4a", 0.0872, 0.1233, 0], ["In", "4a", 0.0802, 0.6257, 0.0019], ["Se", "4a", 0.0811, 0.6307, 0.3823], ["Se", "4a", 0.0824, 0.121, 0.3722]], "relaxed_in": "r²SCAN+rVV10", "starting_structure": "a calculated one from the Materials Project"}, "ground_state": {"method": "r²SCAN+rVV10", "program": "our DFT code", "energy_above_hull_meV_per_atom": 0, "magnetic_order": "none"}, "notes_on_the_results": {"notes": ["VASP then ran HSE06 on five of the defect's structures and on the perfect cell, with the atoms held. Those are the states that were stable in r²SCAN or might become so, and the hybrid hasn't tested any other charge. The valence-band top is the perfect cell's highest level, moved by r²SCAN's step from its k-point to the true top, and the gap of 2.7 eV is HSE06's by our DFT code.", "As the Fermi level rises through the gap, the defect's charge goes from +2 to 0. (+2/0) lies 1.08 eV above the valence-band top and 1.57 eV below the conduction-band bottom. It takes more than one electron at once (negative U), and there the charge +1 lies 0.35 eV higher. No negative state was found to be stable in the gap (though −1 misses by under 0.01 eV).", "Counting from the valence-band top, the study from r²SCAN+rVV10's energies, in the same gap, has (+2/0) at 0.91 eV; (0/−1) at 2.47 eV; (−1/−2) at 2.65 eV.", "At a charge of +2, one In atom nearby moves 1.2 Å away from the site, and then has 4 Se at 2.54 to 2.93 Å, while one other In atom moves 0.8 Å away from the site. At a charge of 0, its 2 nearest Li (at first 2.53 Å away) move about 0.3 Å outwards, and its 2 nearest In (at first 2.59 Å away) move about 0.5 Å inwards.", "HSE06 often makes so wide a gap too narrow, by a few tenths of an eV or, in the widest, by over 2 eV, so levels may lie further from one edge or both than is given, and one just inside the true gap may be missed.", "Another form of this crystal is 1 meV per atom lower, so this one may be unstable to a distortion that this supercell can't hold."]}, "run_times": {"this_property": ["Our DFT code, r²SCAN single point, 2 runs (16 atoms): 13 s (24 k-points) and 29 s (96 k-points) on 4 vCPUs (Intel Xeon 6975P-C).", "Our DFT code, r²SCAN single point with band energies, 3 runs (16 atoms): from 15 s (24 k-points, bands at 4 k-points) to 53 s (54 k-points, bands at 4 k-points) on 4 vCPUs (Intel Xeon), summing to 2.0 min.", "Our DFT code, HSE06 single point (16 atoms, 36 k-points): 1.8 min on 16 vCPUs (AMD EPYC).", "Our DFT code, r²SCAN DFPT Γ-point phonons, permittivity and Born charges with their ground state (16 atoms, 36 k-points, further k-points of its own for the field's response): 73 s on 16 vCPUs (AMD EPYC).", "pydefect, finite-size charge corrections, 19 runs: 2 to 4 s each on 4 vCPUs, summing to 45 s.", "Its runs, timed or not, include those on the perfect crystal, and the semilocal search for the defect's structures."]}}